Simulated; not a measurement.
{"property": "formation energy and charge levels of a defect in a 2D semiconductor or insulator", "host": "monolayer WSe₂ (2H) under 4% biaxial tension", "formula": "WSe2", "defect": "Se on a site of W", "symbol": "Se_W", "series": ["Atoms on a site of W, in monolayer WSe₂ under 4% biaxial tension, with what is put in changing", "Se_W in monolayer WSe₂, with the biaxial strain changing"], "method": "Plane-wave PAW DFT in our DFT code, on a free-standing monolayer that repeats only in its plane, with no symmetry and no vibrations. r²SCAN+rVV10 made 77 rough relaxations in a cell of 48 sites at one k-point, from different sites, remade bonds, random moves and net spins, and from the lowest neutral shapes among 120 relaxations in the learned potential PET-MAD and in another. r²SCAN+rVV10 relaxed the lowest few at each charge in the main cell of 108 sites at Γ, and HSE06, which has no dispersion here, relaxed the lowest few of those, and each charge's shape at the next. r²SCAN+rVV10 also tried HSE06's lowest. rev-vdW-DF2 relaxed only r²SCAN+rVV10's lowest, or failing that HSE06's. Each of these three functionals has its own lattice, which is strained and held. Forces were brought under 0.025 eV/Å. The charges from −2 to +2 were tried. The screened hybrid is a single point on HSE06's structure. It is r²SCAN with a share of exact exchange that follows the sheet's calculated screening, from 6% at short range to 100% at long range. Spin–orbit coupling is only in the values that name it, which are single points with any moment along the normal. Each listed charge's lowest state in the main cell was tested by our DFT code's search for lower electronic states. A charged cell is corrected to a lone defect by our own form of the dielectric-slab correction (after Komsa and others, Phys. Rev. X 4, 031044), with r²SCAN+rVV10's static polarisabilities and the far atoms' potentials.", "lab_check_and_known_error": "This kind missed its lab check for levels, sites and ionisation energies, and passed it for the type of doping. The levels were measured by tunnelling in Mo and W dichalcogenides on substrates, while these sheets are free, and are themselves uncertain by 0.1 to 0.35 eV. With spin–orbit shifts added, HSE06's one-electron levels missed 21 measured depths by 0.30 eV on average (14% of the gap, against a mark of 10%), mostly by being shallower, and ordered 87% of clearly different pairs rightly. Its charge transition levels missed 12 by 0.29 eV (15%), the screened hybrid's by 0.27 (14%), and both ordered only 55% rightly. HSE06 had the measured type of doping in 24 of 26 cases, and the site, shape or spin in 10 of 14, some of them measured on thicker crystals, and two hosts' ionisation energies missed by 3% on average. Before doubtful measurements were set aside those were 25 of 29, 10 of 15 and, for three hosts, 6%. No formation energy was checked against a measurement. In r²SCAN+rVV10, and mostly in Mo and W dichalcogenides, a cell about twice as large moved formation energies and levels by 0.02 eV on average (under 1% of the mean energy or gap), though a shallow carrier's can move by 0.2. In that functional VASP repeated 49 formation energies to 0.02 eV on average (0.7% of their mean size), and 99 levels to under 0.01 eV (0.3% of the gap). In 59 cases from across this kind, a search with three times the starts found an HSE06 state that was over 0.1 eV lower (4% of a typical gap) at 10 of 195 charges, by up to 0.85 eV, though at none in a Mo or W dichalcogenide.", "definitions": "A defect counts as named while its guests stay near their sites and no other atom leaves its own by most of a bond. Other defects of the same atoms, such as swaps, weren't searched in full. Charge transition levels are thermodynamic, between the lowest shapes and spins found at each charge, and include the weakly screened energy of charging a sheet in vacuum. Of the band gaps, only the screened hybrid's and G₀W₀'s have that energy too, so a level just beyond another method's edge (a negative depth) can be inside a free sheet's gap. The screened hybrid's depths can be a few tenths of an eV too large, as its gap is mostly wider than G₀W₀'s and lacks spin–orbit coupling. A substrate or a dielectric would narrow the gap, and make donors and acceptors shallower. A carrier spreads over the cell if its mean weight on the outer half of the atoms is over 60% of that on all. A charge that is only such a carrier isn't counted, and a method that doesn't hold a charge has no value for its levels. A defect that is positive at mid-gap acts as a donor, and one that is negative as an acceptor, while a neutral one may still be a deep trap. There two charges are given where a level lies within 0.1 eV, and a neutral defect's spread carrier counts as given up. The screening length is 2π times the in-plane polarisability. One-electron levels are Kohn–Sham eigenvalues above that method's valence band, aligned by the far atoms with no charge correction. They're among the ten bands on either side of the last filled one, less those that spread over the cell. Without spin or spin–orbit coupling each holds two electrons. HSE06's solid reservoirs have r²SCAN+rVV10's cells, which are scaled to its own minimum unless they hold layers, chains or molecules. In a limit that is rich in one of the host's elements, the monolayer sets the other's, and no further compound is considered. A method in which the monolayer is unstable against its elements has no such limits. Heights count from the bent sheet, and nearest atoms are in Å from the defect's middle, with z along the normal. Moments are Hirshfeld's. A small v is a vacancy.", "notes": ["In r²SCAN+rVV10 the level to the charge +2 lies well inside the valence band, and isn't listed.", "In r²SCAN+rVV10 the level to the charge -2 lies well inside the conduction band, and isn't listed.", "In HSE06 the charge +1 is stable over less than 0.15 eV, which is within the method's error."], "host_values": {"lattice_constants_Å": {"HSE06": [3.419], "r²SCAN+rVV10": [3.431], "rev-vdW-DF2": [3.437]}, "bonds_in_HSE06_Å": {"W–Se": [2.55]}, "band_gap_eV": {"HSE06": 1.49, "screened hybrid": 1.95, "r²SCAN+rVV10": 1.12, "rev-vdW-DF2": 1.09, "r²SCAN+rVV10 with spin–orbit coupling": 0.96}, "valence_band_from_the_vacuum_eV": {"HSE06": -5.59, "screened hybrid": -5.85, "r²SCAN+rVV10": -5.4, "rev-vdW-DF2": -5.42, "r²SCAN+rVV10 with spin–orbit coupling": -5.26}, "static_screening_length_in_r²SCAN+rVV10_Å": 47.7, "formation_energy_eV_per_formula_unit": {"HSE06": -1.8, "r²SCAN+rVV10": -1.48, "rev-vdW-DF2": -1.35}}, "formation_energy_when_neutral_eV": {"from solid Se (P3_121) and bcc W": {"HSE06": 4.09, "r²SCAN+rVV10": 3.63, "rev-vdW-DF2": 3.4}, "W-rich": {"HSE06": 4.99, "r²SCAN+rVV10": 4.37, "rev-vdW-DF2": 4.08}, "Se-rich": {"HSE06": 2.29, "r²SCAN+rVV10": 2.15, "rev-vdW-DF2": 2.05}}, "charge_with_the_Fermi_level_at_mid_gap": {"HSE06": "0", "screened hybrid": "0", "r²SCAN+rVV10": "0", "rev-vdW-DF2": "0"}, "charges_stable_within_the_gap": {"HSE06": [1, 0, -1], "screened hybrid": [1, 0, -1]}, "charge_transition_levels": [{"transition": "(+1/0)", "from_the_vacuum_eV": {"HSE06": -5.49, "screened hybrid": -5.51, "r²SCAN+rVV10": -5.54, "rev-vdW-DF2": -5.59, "r²SCAN+rVV10 with spin–orbit coupling": -5.47}, "above_the_valence_band_eV": {"HSE06": 0.1, "screened hybrid": 0.33, "r²SCAN+rVV10": -0.14, "rev-vdW-DF2": -0.17, "r²SCAN+rVV10 with spin–orbit coupling": -0.21}, "below_the_conduction_band_eV": {"HSE06": 1.38, "screened hybrid": 1.62, "r²SCAN+rVV10": 1.25, "rev-vdW-DF2": 1.26, "r²SCAN+rVV10 with spin–orbit coupling": 1.17}}, {"transition": "(0/-1)", "from_the_vacuum_eV": {"HSE06": -4.28, "screened hybrid": -4.29, "r²SCAN+rVV10": -4.28, "rev-vdW-DF2": -4.28, "r²SCAN+rVV10 with spin–orbit coupling": -4.26}, "above_the_valence_band_eV": {"HSE06": 1.31, "screened hybrid": 1.55, "r²SCAN+rVV10": 1.13, "rev-vdW-DF2": 1.14, "r²SCAN+rVV10 with spin–orbit coupling": 1.0}, "below_the_conduction_band_eV": {"HSE06": 0.18, "screened hybrid": 0.4, "r²SCAN+rVV10": -0.01, "rev-vdW-DF2": -0.05, "r²SCAN+rVV10 with spin–orbit coupling": -0.04}}], "agreement_of_the_methods": "HSE06, r²SCAN+rVV10 and rev-vdW-DF2 agree on the sign of the formation energy from the elements, and span 0.69 eV, or 17% of the largest. HSE06, screened hybrid, r²SCAN+rVV10 and rev-vdW-DF2 agree on its charge at mid-gap. From the vacuum, the 4 functionals' (+1/0) levels span 0.10 eV, or 7% of HSE06's gap. From the vacuum, the 4 functionals' (0/-1) levels span 0.01 eV, or 1% of HSE06's gap.", "states": [{"charge": 1, "method": "HSE06", "net_spin_μB": 1, "structure": "One Se lies 0.91 Å sideways from a site of W, with 4 Se at 2.56 Å and 2 W at 2.81 Å. From it, that site's other neighbours are 2 Se at 3.53 Å.", "largest_moments_μB": ["W 0.23", "W 0.23", "W 0.20", "W 0.20"], "Bader_charges_e": ["Se +0.14"], "one_electron_levels_in_the_gap_eV": {"HSE06": ["0.05: up, filled, 73% on W, 27% on Se", "0.90: up, empty, 53% on W, 47% on Se", "1.19: up, empty, 76% on W, 24% on Se", "0.62: down, empty, 70% on W, 30% on Se", "1.30: down, empty, 63% on W, 37% on Se"], "r²SCAN+rVV10 with spin–orbit coupling": ["0.17: empty", "0.52: empty", "0.74 (×2): empty"]}, "charge_correction_eV": 0.68, "nearest_atoms": ["Se 0.00 0.00 0.00", "Se 1.96 -0.18 1.64", "Se 1.96 -0.18 -1.64", "Se -1.96 -0.18 1.64", "Se -1.96 -0.18 -1.64", "Se 0.00 3.14 1.62", "Se 0.00 3.14 -1.62", "W 1.80 -2.16 0.00", "W -1.80 -2.16 0.00", "Se 0.00 -3.10 1.62", "Se 0.00 -3.10 -1.62", "W -1.68 4.03 0.00", "W 1.68 4.03 0.00", "W -3.58 0.84 0.00", "W 3.58 0.84 0.00"], "next_states_found": [{"higher_by_eV": {"HSE06": 0.05}, "net_spin_μB": 1, "structure": "One Se lies 1.00 Å sideways from a site of W, with 4 Se at 2.58 Å and 2 W at 2.75 Å. From it, that site's other neighbours are 2 Se at 3.44 Å."}, {"higher_by_eV": {"HSE06": 0.3}, "net_spin_μB": 3, "structure": "One Se lies 0.92 Å sideways from a site of W, with 4 Se at 2.57 Å and 2 W at 2.79 Å. From it, that site's other neighbours are 2 Se at 3.38 Å."}]}, {"charge": 0, "method": "HSE06", "net_spin_μB": 0, "structure": "One Se lies 1.00 Å sideways from a site of W, with 4 Se at 2.57 Å and 2 W at 2.75 Å. From it, that site's other neighbours are 2 Se at 3.58 Å.", "Bader_charges_e": ["Se +0.09"], "one_electron_levels_in_the_gap_eV": {"HSE06": ["0.01: filled, 93% on Se, 7% on W", "0.22: filled, 71% on W, 29% on Se", "1.21: empty, 58% on W, 42% on Se", "1.34: empty, 73% on W, 27% on Se"], "r²SCAN+rVV10 with spin–orbit coupling": ["0.07 (×2): filled", "0.73 (×2): empty", "0.85 (×2): empty"]}, "nearest_atoms": ["Se 0.00 0.00 -0.01", "Se 1.98 -0.07 -1.64", "Se 1.98 -0.07 1.64", "Se -1.99 -0.07 -1.65", "Se -1.98 -0.07 1.64", "Se 0.00 3.19 -1.61", "Se 0.00 3.19 1.62", "W -1.84 -2.04 0.00", "W 1.84 -2.04 0.00", "Se 0.00 -2.98 -1.60", "Se 0.00 -2.98 1.60", "W -1.69 4.09 0.00", "W 1.69 4.09 0.00", "W -3.57 0.95 0.00", "W 3.57 0.95 0.00"], "next_states_found": [{"higher_by_eV": {"HSE06": 0.29}, "net_spin_μB": 2, "structure": "One Se lies 0.88 Å sideways from a site of W, with 4 Se at 2.56 Å and 2 W at 2.81 Å. From it, that site's other neighbours are 2 Se at 3.52 Å."}]}, {"charge": -1, "method": "HSE06", "net_spin_μB": 1, "structure": "One Se lies 0.94 Å sideways from a site of W, with 4 Se at 2.57 Å and 2 W at 2.78 Å. From it, that site's other neighbours are 2 Se at 3.52 Å.", "largest_moments_μB": ["W 0.49", "W 0.49", "W -0.16", "W -0.16", "Se 0.07", "Se 0.07"], "Bader_charges_e": ["Se +0.15"], "one_electron_levels_in_the_gap_eV": {"HSE06": ["0.09: up, filled, 93% on Se, 7% on W", "0.17: up, filled, 72% on W, 28% on Se", "0.76: up, filled, 54% on W, 46% on Se", "0.26: down, filled, 93% on Se, 7% on W", "0.48: down, filled, 71% on W, 29% on Se"], "r²SCAN+rVV10 with spin–orbit coupling": ["0.04: filled", "0.09: filled", "0.13: filled", "0.27: filled", "0.63: filled"]}, "charge_correction_eV": 0.68, "nearest_atoms": ["Se 0.00 0.00 0.00", "Se -1.95 -0.13 1.66", "Se -1.95 -0.13 -1.66", "Se 1.95 -0.13 1.66", "Se 1.96 -0.13 -1.66", "Se 0.00 3.13 1.62", "Se 0.00 3.13 -1.62", "W -1.83 -2.09 0.00", "W 1.83 -2.09 0.00", "Se 0.00 -3.03 1.60", "Se 0.00 -3.03 -1.60", "W 1.69 4.03 0.00", "W -1.69 4.03 0.00", "W -3.58 0.90 0.00", "W 3.58 0.90 0.00"]}], "lowest_neutral_shapes_of_the_search": [{"method": "r²SCAN+rVV10, roughly, in the small cell", "above_the_lowest_eV": 0.0, "net_spin_μB": 0, "structure": "One Se lies 0.92 Å sideways from a site of W, with 4 Se at 2.57 Å and 2 W at 2.79 Å. From it, that site's other neighbours are 2 Se at 3.47 Å."}, {"method": "r²SCAN+rVV10, roughly, in the small cell", "above_the_lowest_eV": 1.0, "net_spin_μB": 0, "structure": "One Se lies 0.92 Å sideways from a site of W, with 2 Se at 2.48 Å and 2 W at 2.66 Å. From it, that site's other neighbours are 4 Se at 3.19 (×3) and 3.21 Å."}], "run_times": ["r²SCAN+rVV10 single point in our DFT code (48 atoms): 34 s on 4 vCPUs (Intel Xeon).", "r²SCAN+rVV10 rough relaxations of the search, up to eight in turn, in our DFT code, 17 runs (48 atoms): 91 to 2,188 s each on 4 vCPUs (AMD EPYC, Intel Xeon).", "relaxations with a learned potential, and not DFT (48 atoms): 6 s on one shared H100.", "relaxations with the learned potential PET-MAD, and not DFT (48 atoms): 65 s on 16 vCPUs (Intel Xeon).", "r²SCAN+rVV10 single point in our DFT code, 5 runs (108 atoms): 76 to 175 s each on 16 vCPUs (AMD EPYC, Intel Xeon, Intel Xeon 6975P-C).", "r²SCAN+rVV10 relaxation in our DFT code, 10 runs (108 atoms): 166 to 478 s each on 16 vCPUs (AMD EPYC, Intel Xeon).", "HSE06 single point in our DFT code (108 atoms): 291 s on 16 vCPUs (AMD EPYC 9755).", "HSE06 relaxation in our DFT code, 6 runs (108 atoms): 200 to 1,524 s each on 16 vCPUs (AMD EPYC, Intel Xeon).", "HSE06 search for a lower electronic state in our DFT code, 4 runs (108 atoms): 47 to 84 s each on one H100.", "r²SCAN+rVV10 search for a lower electronic state in our DFT code, 4 runs (108 atoms): 213 to 1,312 s each on 16 vCPUs (AMD EPYC, Intel Xeon).", "screened hybrid single point in our DFT code (108 atoms): 25 s on one H100.", "screened hybrid single point with a search for a lower electronic state in our DFT code, 3 runs (108 atoms): 48 to 131 s each on one H100.", "rev-vdW-DF2 single point in our DFT code (108 atoms): 64 s on 16 vCPUs (Intel Xeon).", "rev-vdW-DF2 relaxation with a search for a lower electronic state in our DFT code, 3 runs (108 atoms): 188 to 210 s each on 16 vCPUs (AMD EPYC, Intel Xeon).", "r²SCAN+rVV10 spin–orbit single point in our DFT code (108 atoms): 15 s on one H100.", "r²SCAN+rVV10 spin–orbit single point with a search for a lower electronic state in our DFT code, 3 runs (108 atoms): 21 to 50 s each on one H100."]}